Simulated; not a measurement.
{"formula": "Sr2ZrO4", "space_group": "Pbam", "property": "point defect", "of": {"defect": "interstitial Sr"}, "method": {"name": "HSE06 supercell at one k-point, with the atoms held where r²SCAN left them after a search in PBEsol, and corrected for its size", "program": "VASP 6.6.1, with our DFT code for the band gap and the permittivities, and pydefect 0.10.1 for the correction"}, "notes": ["Charges from +2 to 0 were calculated, in a supercell of 84 atoms whose images lie 11.8 Å apart. There, at one mean-value k-point, away from Γ, VASP relaxed seven defect structures with PBEsol, and then, with r²SCAN, the best at each charge that the defect held. A relaxation stops, often at its first step in the second functional, once it is predicted to gain under 4 meV more in the first or 8 meV in the second, and that gain is counted. One that runs out of steps may have up to 50 meV left. The size correction (after Kumagai and Oba) uses a static permittivity of 12 to 50 by axis.", "Only its likeliest places were calculated, so a lower one may have been missed. Only the nearest neighbours are listed, so longer bonds may be left out.", "The remaining notes are on the crystal's structure and ground state.", "The gap in r²SCAN is typically 20 to 30% too narrow, by our tests."], "caution": "Some of these results are doubtful; see the notes after them.", "values": {"host_band_gap_eV": 5.11, "stable_charges": [2, 0], "further_charges_may_be_stable": true, "transition_levels": [{"charges": "+2/0", "above_valence_band_eV": 4.43, "below_conduction_band_eV": 0.68}]}, "structure": {"cell": {"a": 6.052, "b": 10.252, "c": 3.381}, "sites": [["Sr", "4g", 0.0669, 0.3204, 0], ["Zr", "2b", 0, 0, 0.5], ["O", "4g", 0.2146, 0.0458, 0], ["O", "4h", 0.1322, 0.8139, 0.5]], "relaxed_in": "r²SCAN", "starting_structure": "a calculated one from the Open Quantum Materials Database"}, "ground_state": {"method": "r²SCAN", "program": "our DFT code", "energy_above_hull_meV_per_atom": 30, "magnetic_order": "none"}, "notes_on_the_results": {"notes": ["VASP then ran HSE06 on four of the defect's structures and on the perfect cell, with the atoms held. Those are the states that were stable in r²SCAN or might become so, and the hybrid hasn't tested any other charge. The valence-band top is the perfect cell's highest level, moved by r²SCAN's step from its k-point to the true top, and the gap of 5.1 eV is HSE06's by our DFT code.", "As the Fermi level rises through the gap, the defect's charge goes from +2 to 0. (+2/0) lies 4.43 eV above the valence-band top and 0.68 eV below the conduction-band bottom. It takes more than one electron at once, but there the charge +1 lies 0.02 eV higher, so near that a negative U isn't shown. No negative state was found to be stable in the gap.", "Counting from the valence-band top, the study from r²SCAN's energies, in the same gap, has (+2/+1) at 4.09 eV; (+1/0) unsettled at 4.72 eV. That study's energy at a charge of +1 isn't plain r²SCAN's, whose self-interaction tends to spread a carrier. The trapped electron's energy is taken from its orbital, as calculated in the same structure without that carrier.", "At a charge of +2, it has 6 O at 2.44 to 2.85 Å and 4 Sr at 2.91 Å. At a charge of 0, it has 5 O at 2.33 to 2.63 Å and 1 Zr at 2.80 Å, and one Zr atom has moved 1.0 Å away from it.", "With self-interaction taken out, the study in r²SCAN traps an electron 1.02 eV from the conduction-band bottom, at a charge of +1. Methods can differ by half an eV or more on such a carrier, even on one structure.", "No run was made at a negative charge, since the search stops where PBEsol shows no level of the defect's own for more electrons, so such a state isn't ruled out.", "HSE06 often makes so wide a gap too narrow, by a few tenths of an eV or, in the widest, by over 2 eV, so levels may lie further from one edge or both than is given, and one just inside the true gap may be missed.", "The remaining notes are on the crystal's structure and ground state.", "Another structure of this formula, one built by analogy in space group P4_2/ncm, lies 15 meV per atom below the crystal."], "on_the_method": {"known_error": "This sort of defect wasn't checked systematically, but donors' levels deeper than 0.1 eV were 0.3 eV from measured ones on average, and anion vacancies' 0.5 eV."}}, "run_times": {"this_property": ["Our DFT code, r²SCAN single point (14 atoms, 48 k-points): 11 s on 4 vCPUs (AMD EPYC).", "Our DFT code, HSE06 single point with band energies (14 atoms, 30 k-points, bands at 3 k-points): 43 s on 16 vCPUs (AMD EPYC).", "Our DFT code, r²SCAN single point with band energies (14 atoms, 135 k-points, bands at 4 k-points): 17 s on 4 vCPUs (AMD EPYC).", "Our DFT code, r²SCAN DFPT Γ-point phonons, permittivity and Born charges with their ground state (14 atoms, 48 k-points, further k-points of its own for the field's response): 21 s on 16 vCPUs (AMD EPYC).", "pydefect, finite-size charge corrections, 14 runs: 2 to 5 s each on 4 vCPUs, summing to 44 s.", "Its runs, timed or not, include those on the perfect crystal, and the semilocal search for the defect's structures."]}}